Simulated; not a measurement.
{"formula": "HfNi6Ga", "space_group": "P4/mmm", "property": "magnetic moments under pressure", "method": {"name": "r²SCAN, from cells of slightly less and more volume with the shape and atoms relaxed, at 0 K", "program": "dft", "known_error": "In our tests of r²SCAN on three strongly magnetic metals, the net moment's fall with pressure was within 12% of the measured one in two of them, but three times too small in YFe₂, and in 29 crystals whose d ln m/d ln V was 1 or more, another meta-GGA found no magnetic order in half, and typically differed by a factor of two in the rest."}, "notes": ["The values leave out spin–orbit coupling."], "caution": "The crystal's structure or ground state is in some doubt; see the notes after the results.", "structure": {"cell": {"a": 3.653, "c": 7.083}, "sites": [["Hf", "1a", 0, 0, 0], ["Ni", "1c", 0.5, 0.5, 0], ["Ni", "1d", 0.5, 0.5, 0.5], ["Ni", "4i", 0, 0.5, 0.2634], ["Ga", "1b", 0, 0, 0.5]], "relaxed_in": "r²SCAN", "starting_structure": "a guess, made by putting other elements into another crystal's structure, and relaxing or resizing it with learned potentials"}, "values": {"log_moment_slope_with_log_volume": 1.61, "hydrostatic_bulk_modulus_GPa": 201}, "ground_state": {"method": "r²SCAN", "program": "dft", "energy_above_hull_meV_per_atom": 5, "magnetic_order": "ferromagnetic"}, "notes_on_the_results": {"notes": ["With 2% less and more volume (steps of 0.02 in ln V), and the shape and atoms relaxed, in the same magnetic order, the pressure changes by +4.22 and −3.84 GPa, which is a bulk modulus of 201 GPa. Each 1% of volume changes a by 0.33% and c by 0.33%.", "The integral of the spin density's size, which is 0.12 μB per atom, changes by −3.16% when squeezed and by +3.29% when stretched, so d ln m/d ln V is 1.61. The net moment changes by −0.010 and +0.011 μB per formula unit.", "The remaining notes are on the crystal's structure and ground state.", "DFT often gives a metal weak moments that the real one lacks, so this one's may not be real."]}, "run_times": {"this_property": ["r²SCAN relaxation in a fixed cell, 7 runs (8 atoms, 968 k-points, spin-polarised): from 13 s (1 step) to 27 s (3 steps) on 16 vCPUs (AMD EPYC), summing to 2.1 min."]}}